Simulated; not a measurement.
{"formula": "Bi2MoO6", "space_group": "I-42m", "property": "band gap", "method": {"name": "HSE06, without phonons or spin–orbit coupling, but for the values that name the coupling", "program": "dft", "known_error": "In our tests on 25 oxides of early transition metals to which it gave 2 to 4 eV, HSE06 missed the measured gap, mostly an edge of absorption, by 0.4 eV on average, and was usually too wide."}, "notes": ["HSE06's band edges were sought on its k-mesh, at points where the ground state's bands lie at or near their edges, and where its own levels pointed to a narrower gap. So a place that symmetry doesn't fix is usually taken from those bands, and is only rough.", "The change that spin–orbit coupling makes to the gap is from HSE06 made self-consistent with it.", "Coordinates of k are in the reciprocal axes of the conventional cell."], "caution": "The crystal's structure or ground state is in some doubt; see the notes after the results.", "values": {"band_gap_eV": 3.9, "gap_type": "indirect", "valence_top_at": "near k = (0.36, 0, 0.76)", "conduction_bottom_at": "near k = (0.29, 0.29, 0)", "least_direct_gap_eV": 3.93, "least_direct_gap_at": "near k = (0.29, 0.29, 0)", "band_gap_with_spin_orbit_eV": 3.27, "least_direct_gap_with_spin_orbit_eV": 3.3}, "measured": ["Measured on Bi2MoO6 (Pca21): band gap 2.7 eV (approximate value).", "Measured on Bi2MoO6 (Pca21): optical gap 2.66 eV (powder, microspheres, Tauc plot)."], "structure": {"cell": {"a": 4.207, "c": 15.902}, "sites": [["Bi", "4e", 0, 0, 0.3195], ["Mo", "2a", 0, 0, 0], ["O", "4d", 0, 0.5, 0.25], ["O", "8i", 0.2349, 0.2349, 0.0677]], "relaxed_in": "r²SCAN", "starting_structure": "a calculated one from the Alexandria database"}, "ground_state": {"method": "r²SCAN", "program": "dft", "energy_above_hull_meV_per_atom": 116, "band_gap_eV": 3.19, "band_gap_with_spin_orbit_eV": 2.6, "magnetic_order": "none"}, "notes_on_the_results": {"notes": ["The remaining notes are on the crystal's structure and ground state.", "The crystal lies 116 meV per atom above another structure of this formula, a measured one (COD 9011351) in space group Pca2_1."]}, "run_times": {"this_property": ["HSE06 single point with band energies, 2 runs (9 atoms): 13 s (32 k-points, bands at 3 k-points) and 21 s (75 k-points, bands at 8 k-points) on 16 vCPUs (Intel Xeon).", "HSE06+SOC single point with band energies (9 atoms, 32 k-points, bands at 3 k-points): 63 s on 16 vCPUs (AMD EPYC).", "Together these used 26 vCPU-minutes."]}}